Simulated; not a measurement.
{"film": "amorphous InGaZnO₄", "defect": "one added H", "method": "Plane-wave PAW DFT in VASP 6.6.1, with the potentials In_d, Ga_d_GW, Zn, O and H, at 450 eV, in a periodic amorphous cell of about 72 metal atoms, made self-consistent at the one k-point (¼, ¼, ¼). Each run begins with a rough one in PBEsol, which in a charged cell gives a BRMIX warning, as it starts from neutral atoms. Every run is a single point at a structure that r²SCAN relaxed in our DFT code, in a cell that a learned potential had quenched. A defect's structure is a minimum from a search about one site. It needn't be the lowest there, nor its charge the stable one. The cell has one defect for about 100 O, and a uniform background cancels any charge. Its O are matched to the perfect film's by the least movement, which also names any vacant site, and a distance from the defect is from the nearest of that site and its H. r²SCAN and LAK are meta-GGAs, and HSE06 is a screened hybrid. A quadrupole coupling, as NMR sees it, is C_Q = eQV_zz/h, where V_zz is the largest principal value in size of the electric field gradient at the nucleus, with the atoms at rest and no spin. η is that tensor's asymmetry, from 0 to 1, and near 1 the sign of C_Q means little. Q is 2.85783 for ²H, −25.58 for ¹⁷O, 772 for ¹¹⁵In, 107 for ⁷¹Ga and 122 for ⁶⁷Zn, in mb (Pyykkö, Mol. Phys. 116, 1328, 2018), the last good to 8%. The cores are frozen, so their polarisation is left out. The atoms described are any H, any hydroxyl's O, the nearest metal to any H on metal and, where electrons are trapped, the nearby metal or pair of metals whose spheres gain most s electrons in r²SCAN. Beside an H, those must also match the metals that hold the electrons in our DFT code. If that leaves no O or no metal, the most changed one is added, which is that within 4 Å whose 1s level the defect moves most, up or down. In, Ga and Zn count as bonded to O within 2.65, 2.35 and 2.5 Å, and to H within 2.45, 2.2 and 2.25, and H to O within 1.3.", "film's_making": "The film is modelled by 8 cubic, periodic and stoichiometric cells of 168 atoms, with no surface and no hydrogen of their own. A learned potential cooled each from a melt, at 10 K/ps from 1,900 to 700 K, at no pressure. r²SCAN relaxed the cells to zero pressure, though a cube keeps a shear stress of about 1 GPa, and aged them: it put a vacancy (neutral, and +2) or a proton at each O, or a hydride beside each metal atom, relaxed, undid that and relaxed again, and kept any form that was over 0.04 eV lower with no O–O or metal–metal bond. A wider search can still find lower ones. A sputtered or ALD film isn't made so, and its structure may differ.", "known_errors": "Against PySCF's r²SCAN with all electrons in 11 small molecules, the gradients at In, Ga and Zn were on average 10 to 12% too small with the usual potentials, and 2 to 4% with semicore ones, which free the next s and p shells. With either they were about 4% too small at O, and 3% too large at H. In four cells of amorphous InGaZnO₄, semicore potentials raised In's by 10%, Ga's by 9% and Zn's by 4%. No value here is corrected for that. In five defects' cells with the usual potentials, a cutoff of 600 eV or four k-points moved an element's in r²SCAN by under 1% on average. No larger cell was tried, and no second code has repeated a film.", "lab_check": "Against seven measured couplings of Zn, Ga and O in crystalline oxides and hydroxides, r²SCAN's median miss was 20%, which misses our bar of 15%, LAK's 20% and HSE06's 18%. r²SCAN's were 20 to 26% too small at three Ga, 43% at the one Zn, and up to 17% too large at three O. With semicore potentials, which we tried afterwards, its median miss was 18%. We found none at In or H, or in a film.", "series": "Quadrupole couplings: added H atoms in amorphous InGaZnO₄", "cell": {"name": "cell 8, site 126", "atoms_with_no_defect": "In24 Ga24 Zn24 O96", "side_Å": 12.92, "film's_density_g/cm³": 5.84}, "charge": "−1", "hydrogen_is": "H on metal", "atoms_within_4_Å_of_the_defect_or_described_below,_by_their_numbers_in_this_cell,_xyz_in_Å": "H 168: 0.00 0.00 0.00; Zn 61: 0.60 -0.51 -1.45; Ga 35: -1.36 -0.54 0.83; O 134: -1.87 1.30 0.67; O 137: -1.06 -2.31 0.34; O 166: 1.94 0.90 -1.48; O 167: -0.97 -0.33 2.67; O 126: 2.17 -1.71 -1.09; O 113: -0.68 -1.55 -2.51; O 99: 1.82 -1.64 1.86; Ga 38: -2.34 1.75 -1.01; O 151: 1.15 1.37 2.56; In 2: -1.23 1.84 2.60; In 6: 2.45 2.16 1.04; O 107: 1.07 3.26 -0.09; O 123: -3.00 0.14 -1.72; O 77: -1.16 2.40 -2.25; Ga 37: 3.40 -0.27 -1.08; O 132: -3.32 -1.03 0.97; In 1: 0.38 -3.20 1.66; Ga 24: 1.77 -0.33 3.15; In 3: -0.78 -3.40 -1.51; O 100: 3.74 0.68 0.48; In 9: 1.57 2.79 -2.18; Ga 41: -2.33 -0.95 -3.08", "about_this_form": ["This form came from a search for H on metal, which usually isn't the lowest at this charge: in r²SCAN a hydroxyl beside a metal–metal bond is often lower.", "The film doesn't go back once this defect is undone, so its changes include a lasting rearrangement."], "nuclei": [{"nucleus": "²H of atom 168", "is": "an H on metal", "neighbours_(and_how_many_O_each_metal_has)": "Zn at 1.64 Å (3 O), Ga at 1.68 Å (4 O); nearest O at 2.38 and 2.57 Å", "C_Q_MHz": {"r²SCAN": 0.078, "LAK": 0.081, "HSE06": 0.081}, "η": {"r²SCAN": 0.31, "LAK": 0.31, "HSE06": 0.31}}, {"nucleus": "¹⁷O of atom 137", "is": "the most changed O within 4 Å", "neighbours_(and_how_many_O_each_metal_has)": "Ga at 1.86 Å (4 O), In at 2.15 Å (6 O), In at 2.16 Å (5 O)", "from_the_defect_Å": 2.57, "in_the_perfect_film": "Ga at 1.81 Å (4 O), Zn at 2.05 Å (4 O), In at 2.25 Å (6 O), In at 2.30 Å (5 O)", "moved_from_there_Å": 0.83, "in_the_perfect_film_in_r²SCAN": {"C_Q_MHz": -3.13, "η": 0.92}, "C_Q_MHz": {"r²SCAN": 3.8, "LAK": 3.6, "HSE06": 3.97}, "η": {"r²SCAN": 0.45, "LAK": 0.44, "HSE06": 0.45}}, {"nucleus": "⁶⁷Zn of atom 61", "is": "the nearest metal to an H on metal", "neighbours": "O at 1.95, 1.96 and 2.01 Å; H at 1.64 Å; nearest metal Ga at 2.83 Å", "from_the_defect_Å": 1.64, "in_the_perfect_film": "O at 1.93, 1.99, 2.03 and 2.05 Å; nearest metal Ga at 2.82 Å", "moved_from_there_Å": 0.23, "in_the_perfect_film_in_r²SCAN": {"C_Q_MHz": -23.1, "η": 0.7}, "C_Q_MHz": {"r²SCAN": 20.9, "LAK": 21.1, "HSE06": 21.5}, "η": {"r²SCAN": 0.73, "LAK": 0.72, "HSE06": 0.76}}], "other_atoms_within_4_Å": {"columns": "the atom (and its neighbours), its distance from the defect in Å, C_Q in MHz in the perfect film in r²SCAN, the same here in r²SCAN, LAK and HSE06, and η here in r²SCAN", "rows": ["Ga 35 (4 O and 1 H, was 4 O) 1.68 -14.3 20.4 20.5 20.8 0.92", "O 134 (InGa2) 2.38 4.94 5.77 5.42 5.99 0.66", "O 166 (InGaZn) 2.60 3.99 4.82 4.50 5.00 0.49", "O 167 (InGa2) 2.86 -3.53 -3.59 -3.49 -3.68 0.89", "O 126 (Ga2Zn) 2.97 -3.44 3.53 3.31 3.67 0.85", "O 113 (InGaZn) 3.03 5.36 5.79 5.42 5.93 0.17", "O 99 (In2Ga) 3.08 5.67 5.82 5.46 6.06 0.31", "Ga 38 (4 O) 3.09 10.0 -15.5 -15.6 -16.3 0.42", "O 151 (In3Ga) 3.13 3.92 3.75 -3.68 3.81 1.00", "In 2 (6 O) 3.42 -243 -314 -313 -331 0.94", "In 6 (5 O) 3.43 256 250 248 261 0.44", "O 107 (In2Ga) 3.44 5.15 5.65 5.26 5.89 0.22", "O 123 (Ga2Zn) 3.47 4.96 4.76 4.41 4.96 0.59", "O 77 (GaZn2, was InGaZn2) 3.49 2.62 -2.74 -2.64 -2.87 0.98", "Ga 37 (5 O, was 4 O) 3.57 20.4 -15.2 -15.3 -15.6 0.75", "O 132 (InGa2Zn) 3.61 -1.98 -0.60 0.62 -0.63 0.95", "In 1 (6 O) 3.62 -148 199 197 209 0.81", "Ga 24 (4 O) 3.63 21.8 22.9 23.0 23.5 0.47", "In 3 (5 O) 3.80 -223 -154 -151 -164 0.27", "O 100 (In2Ga) 3.83 5.41 5.19 4.75 5.48 0.30", "In 9 (5 O, was 6 O) 3.88 -269 -322 -321 -340 0.78", "Ga 41 (4 O) 3.98 11.1 11.4 11.3 11.8 0.73"]}, "run_times": ["r²SCAN ground state, with core levels and field gradients, in VASP, 2 runs (168 to 169 atoms): 492 to 643 s each on 16 vCPUs (AMD EPYC, Intel Xeon).", "LAK ground state, with core levels and field gradients, in VASP (169 atoms): 932 s on 16 vCPUs (AMD EPYC).", "HSE06 ground state, with core levels and field gradients, in VASP (169 atoms): 3,994 s on 16 vCPUs (AMD EPYC)."]}